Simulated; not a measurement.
{"step": "CH3CH2C(O)CHCHCHCH* + O* → CH3CHC(O)CHCHCHCH* + OH*", "face": "Ir(111)", "about": "Part of a network of reactions for the thermal atomic layer deposition of Ir on itself. The slab was cut from the crystal at rev-vdW-DF2's lattice (a = 3.859 Å), and is 11.1 Å thick, with its lowest 67% of atoms held. In rev-vdW-DF2's tests of this slab with Cl, CO and an adatom, a finer k-mesh than the energies' moved an energy of adsorption by up to 0.02 eV (1.0%), a wider cell (where the site was the same) by 0.05 eV (2.3%), and more held layers by 0.06 eV (2.9%), where the percentages are of those energies' mean size.", "method": "Plane-wave PAW DFT in our DFT code. rev-vdW-DF2 made the structures and vibrations, from starts that learned potentials proposed, and r²SCAN+rVV10, optB88-vdW and RPBE are single points on those structures. optB88-vdW is close kin to rev-vdW-DF2, so their agreement shows little, and RPBE has no dispersion, so it binds large fragments too weakly. A star marks what is adsorbed. Each fragment is alone in its cell on a clean face, where a film that grows is crowded and rough. Energies are electronic, with no zero-point energy unless they say so. The slab is Ir96, with its lowest 64 atoms held, in a cell of 1.03 nm² by 30 Å, with a dipole correction. Its k-mesh is 2×2 shifted for structures and 3×3 shifted for energies, which are extrapolated from a Gaussian smearing of 0.2 eV. Each energy had a search for lower electronic states. rev-vdW-DF2's also tested for a magnet, and the other methods have spin only where it found one. Wavenumbers are with the slab held still, so by the reduced mass the stretch of a bond to one of its atoms is too low, by up to about half where that atom is much the lighter. Reactants and products are each at their lowest found, and apart, from runs that aren't among those timed here. Atoms count as bonded within 1.22 times the sum of their covalent radii plus 0.1 Å, and hollows of different stacking aren't told apart.", "search": "The learned potential PET-MAD began 18 scans and 40 guesses with the bonds half made, and refined the lowest, which it also tried at 24 other places. Another learned potential climbed from 32 copies of the lowest tops. DFT tried 2 of the lowest paths, and a lower one may exist. Moves between sites and conformers are taken to be faster than the step. One calculator jumped between all these structures, which is the likely cause of any warning on its trajectory's energy.", "known_errors": ["Against 15 barriers of small molecules on Ru, Rh, Ir and NiAl, derived from measurements (three are those of functionals that match molecular beams, one of them RPBE), the mean absolute error was 0.41 eV (46% of the mean size) in rev-vdW-DF2, 0.50 (55%) in r²SCAN+rVV10, 0.35 (39%) in optB88-vdW and 0.16 (18%) in RPBE. On average rev-vdW-DF2 put the 7 from the gas 0.56 eV (77%) too low, the 5 splittings on the surface 0.29 eV (31%) too low and the 3 recombinations 0.28 eV (22%) too high. In rev-vdW-DF2, 29 differences between them of over 0.2 eV (0.87 on average) were 58% off, and 86% had the right sign. So rev-vdW-DF2 missed our pass mark (0.2 eV and 25%, with differences under 50% off and 85% right in sign). RPBE met it. Trends between faces are barely tested. No measured case had a halogen, a precursor or a large ligand, or was on Mo or a silicide.", "A random 162 steps were searched again on PET-MAD alone, about three times as hard and from another seed. In rev-vdW-DF2 its top was over 0.1 eV lower (about 14% of a typical barrier) in 24, and that much higher in 11. Only 10 of the lower ones were converged saddles that lead to the products, and those were at most 0.5 eV lower.", "As a test of the program alone, VASP made r²SCAN+rVV10 single points on the same structures for 1099 steps of smaller fragments without spin. Its barriers differed from our DFT code's by a mean 0.004 eV (0.6% of their mean size), and by at most 0.03."], "outcome": "The top is a saddle that was converged on DFT's forces, with a negative curvature along its mode. DFT relaxations from its two sides gave the structures before and after it. Those could stop at 0.05 eV/Å, so either may be a shelf and no true minimum.", "top_above_the_reactants_eV": {"rev-vdW-DF2": 0.85, "r²SCAN+rVV10": 0.89, "optB88-vdW": 0.89, "RPBE": 1.04, "range": "0.19 eV, 21% of their mean size (0.04 eV without RPBE)"}, "reaction_energy_eV": {"rev-vdW-DF2": -0.17, "r²SCAN+rVV10": -0.3, "optB88-vdW": -0.09, "RPBE": 0.19, "range": "0.49 eV, 261% of their mean size (0.21 eV without RPBE)", "signs": "differ, but only by RPBE's"}, "rates": {"about": "By transition-state theory, at kT/h over the highest in free energy of the top and the two sides, with no tunnelling, diffusion or count of equivalent paths. Where two fragments meet, a constant is per site, and is to be multiplied by both coverages. The adsorbate's atoms vibrate harmonically on a rigid slab, with imaginary modes and those under 50 cm⁻¹ raised to that, which understates the entropy of what is loosely bound.", "°C": [200, 300, 400], "forward": {"rev-vdW-DF2_zero_point_change_to_the_top_eV": -0.16, "rev-vdW-DF2_prefactor_over_the_top_at_300_°C_per_s": "2.0e+12", "log10_rate_constant_per_s": {"rev-vdW-DF2": [4.9, 6.2, 7.2], "r²SCAN+rVV10": [4.4, 5.8, 6.8], "optB88-vdW": [4.4, 5.8, 6.8], "RPBE": [2.9, 4.6, 5.8], "range": [2.0, 1.6, 1.4], "range_without_RPBE": [0.5, 0.4, 0.4]}}, "backward": {"rev-vdW-DF2_zero_point_change_to_the_top_eV": -0.14, "rev-vdW-DF2_prefactor_over_the_top_at_300_°C_per_s": "1.5e+13", "log10_rate_constant_per_s": {"rev-vdW-DF2": [3.7, 5.4, 6.6], "r²SCAN+rVV10": [2.0, 4.0, 5.4], "optB88-vdW": [4.2, 5.8, 6.9], "RPBE": [5.6, 7.0, 7.9], "range": [3.6, 3.0, 2.5], "range_without_RPBE": [2.2, 1.8, 1.5]}}}, "in_rev-vdW-DF2": {"apart": {"CH3CH2C(O)CHCHCHCH*": "C to 2 Ir; C to 1 Ir (×3); O to 1 Ir", "O*": "O to 3 Ir", "CH3CHC(O)CHCHCHCH*": "C to 2 Ir; C to 1 Ir (×4); O to 1 Ir", "OH*": "O to 2 Ir"}, "along_the_path": {"before": {"eV_against_the_top_on_the_structures_mesh": -0.89, "parting_C11–H13_Å": 1.11, "forming_H13–O18_Å": 2.45, "bonded": "C to 2 Ir; C to 1 Ir (×3); O to 1 Ir; O to 3 Ir"}, "top": {"eV_against_the_top_on_the_structures_mesh": 0.0, "parting_C11–H13_Å": 1.55, "forming_H13–O18_Å": 1.13, "bonded": "C to 2 Ir; C to 1 Ir (×3); O to 1 Ir; O to 3 Ir"}, "after": {"eV_against_the_top_on_the_structures_mesh": -0.03, "parting_C11–H13_Å": 1.9, "forming_H13–O18_Å": 1.02, "bonded": "C to 2 Ir; C to 1 Ir (×3); O to 1 Ir; O to 2 Ir"}}, "at_the_top": {"bonds_to_the_slab_Å": {"C1–Ir(s)": [2.0, 2.29], "C3–Ir(s)": [2.17], "C5–Ir(s)": [2.15], "C7–Ir(s)": [2.15], "O10–Ir(s)": [2.08], "O18–Ir(s)": [2.12, 2.15, 2.34]}, "own_bonds_Å": {"C1–C3": 1.43, "C3–C5": 1.5, "C5–C7": 1.51, "C7–C9": 1.47, "C9–O10": 1.31, "C9–C11": 1.41, "C11–C14": 1.5}, "bader_charge_e": -1.21, "bader_charges_e": {"C1": -0.25, "C3": -0.07, "C5": -0.07, "C7": -0.1, "C9": 0.66, "O10": -1.04, "C11": -0.13, "C14": 0.04, "O18": -0.93}, "work_function_eV": {"clean": 5.75, "with_it": 4.73}, "d_band_centre_of_the_bonded_atoms_when_clean_eV": -2.13, "largest_move_of_a_slab_atom_Å": 0.11, "wavenumbers_cm-1": "611i 89 115 142 146 189 227 242 261 275 323 340 388 436 440 482 534 551 565 607 661 700 761 824 842 874 904 955 975 984 1005 1037 1073 1093 1125 1158 1174 1211 1260 1313 1338 1344 1380 1425 1430 1504 2872 2912 2925 2959 2964 2976 3001 3029", "structure_Å": "C1 0.00 0.00 1.67; H2 0.10 -0.96 2.21; C3 -1.05 0.86 2.13; H4 -1.73 0.44 2.89; C5 -1.00 2.35 2.05; H6 -0.28 2.85 2.73; C7 -2.42 2.86 2.12; H8 -3.10 2.15 2.63; C9 -2.65 4.24 2.59; O10 -1.88 5.19 2.12; C11 -3.72 4.54 3.46; H12 -4.08 3.70 4.07; H13 -4.81 4.33 2.38; C14 -3.95 5.93 3.96; H15 -3.38 6.13 4.88; H16 -5.01 6.11 4.18; H17 -3.61 6.67 3.21; O18 -5.53 4.32 1.51; Ir(s) -1.62 0.39 0.10; Ir(s) 1.18 0.42 0.10; Ir(s) -0.24 2.80 0.09; Ir(s) -2.95 2.78 0.04; Ir(s) -1.59 5.18 0.06; Ir(s) -7.11 5.17 0.01; Ir(s) -5.68 2.76 0.04; Ir(s) -4.35 5.17 -0.03"}}, "run_times": ["a search for a fragment's poses with the learned potential PET-MAD (113 atoms): 991 s on 16 vCPUs (AMD EPYC).", "a search for a step's saddles with the learned potential PET-MAD (114 atoms): 2,791 s on 16 vCPUs (AMD EPYC).", "rev-vdW-DF2 search for a saddle and its ends in our DFT code, with the learned potential PET-MAD choosing the steps (114 atoms): 1,454 s on 16 vCPUs (AMD EPYC).", "rev-vdW-DF2 relaxation of a slab in our DFT code (96 atoms): 58 s on 16 vCPUs (AMD EPYC).", "rev-vdW-DF2 single point on a slab in our DFT code, with a search for lower electronic states, 3 runs (96 to 114 atoms): 37 to 704 s each on 16 vCPUs (AMD EPYC).", "r²SCAN+rVV10 single point on a slab in our DFT code, with a search for lower electronic states, 2 runs (96 to 114 atoms): 276 to 388 s each on 16 vCPUs (AMD EPYC).", "optB88-vdW single point on a slab in our DFT code, with a search for lower electronic states, 2 runs (96 to 114 atoms): 70 to 141 s each on 16 vCPUs (AMD EPYC).", "RPBE single point on a slab in our DFT code, with a search for lower electronic states, 2 runs (96 to 114 atoms): 52 to 114 s each on 16 vCPUs (AMD EPYC).", "searches for saddles and their ends with a learned potential, and not DFT (114 atoms): 13 s on one shared H100.", "rev-vdW-DF2 force constants of an adsorbate by finite differences in our DFT code, 3 runs (114 atoms): 1,210 to 1,534 s each on 16 vCPUs (AMD EPYC)."]}